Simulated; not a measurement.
{"formula": "MgAgIn2", "space_group": "I4/mmm", "property": "relaxed structure and formation energy", "method": {"name": "r²SCAN", "program": "dft", "known_error": "On alloys and other crystals with few anions or none in our tests, it missed measured formation enthalpies by 0.05 eV per atom and volumes by 1.5% on average. Its competing phases and elements may have used any of our builds. Put on one zero, their energies agreed within 0.13 meV per atom in nine of ten, but about one magnetic run in fifty ended in another state."}, "notes": ["A learned potential took the relaxation's first steps, and DFT finished it. No distortion of lower symmetry was looked for, except any that an order of spins or orbitals brings, so the crystal may be unstable against one.", "The hull is built from a list of measured and predicted phases of these elements, in the same method. Most of those were relaxed by a learned potential and then loosely by DFT, which in a few left the potential's cell as it was.", "In our tests the cohesive energies of 22 transition metals missed by 0.4 eV per atom on average, and a compound carries its elements' errors in proportion.", "The states at the Fermi level are averaged over about 0.1 eV.", "A label such as In1 counts that element's sites, in the structure's order.", "The formation energy is relative to hcp Mg, fcc Ag and tetragonal In.", "Our list of phases has no other structure of this formula, so none was compared."], "caution": "Some of these results are doubtful; see the notes after them.", "structure": {"cell": {"a": 4.433, "c": 17.566}, "sites": [["Mg", "4e", 0, 0, 0.139], ["Ag", "4d", 0, 0.5, 0.25], ["In", "4c", 0, 0.5, 0], ["In", "4e", 0, 0, 0.3593]], "relaxed_in": "r²SCAN", "before_relaxation": {"source": "a calculated one from the Alexandria database", "space_group": "I4/mmm", "cell": {"a": 4.518, "c": 17.537}, "sites": [["Mg", "4e", 0, 0, 0.1403], ["Ag", "4d", 0, 0.5, 0.25], ["In", "4c", 0, 0.5, 0], ["In", "4e", 0, 0, 0.3592]]}}, "values": {"formation_energy_eV_per_atom": -0.099, "energy_above_hull_meV_per_atom": 24, "cohesive_energy_eV_per_atom": 2.44, "band_gap_eV": 0.0, "states_at_fermi_level_per_eV_per_atom": 0.3, "unenhanced_sommerfeld_coefficient_mJ_per_K2_per_mol_of_atoms": 0.72, "density_g_per_cm3": 6.96, "volume_Å3_per_atom": 21.58, "magnetic_order": "none", "dimensions_of_bonding": 3, "is_polar": false, "nearest_neighbours_Å": {"Ag–In": 2.93, "Mg–Ag": 2.95, "In–In": 3.13}, "neighbours": {"Mg": "4 Ag at 2.95 Å and 8 In (4 at 3.14 and 4 at 3.30 Å) [cuboctahedron]", "Ag": "4 In at 2.93 Å, 4 Mg at 2.95 Å and 4 Ag at 3.13 Å [cuboctahedron]", "In1": "8 In (4 at 3.13 and 4 at 3.32 Å) and 4 Mg at 3.30 Å [cuboctahedron]", "In2": "4 Ag at 2.93 Å, 4 Mg at 3.14 Å and 4 In at 3.32 Å [cuboctahedron]"}, "lowest_mixture_of_other_formulas": [{"formula": "MgAgIn", "space_group": "P-62m", "share_of_atoms": 0.536, "formation_energy_eV_per_atom": -0.159, "structure_is_from": "Alexandria"}, {"formula": "Mg2In5", "space_group": "P4/mbm", "share_of_atoms": 0.25, "formation_energy_eV_per_atom": -0.096, "structure_is_by_analogy": true}, {"formula": "AgIn2", "space_group": "Fm-3m", "share_of_atoms": 0.214, "formation_energy_eV_per_atom": -0.066, "structure_is_by_analogy": true}], "energy_above_that_mixture_meV_per_atom": 24}, "notes_on_the_results": {"notes": ["In a separate calculation of its elastic constants at 0 K, a strain lowered the structure's energy, so it came out mechanically unstable. These values are for it undistorted.", "The AgIn₂ in the mixture lies 19 meV per atom below a measured form, which is in space group I4/mcm (COD 1509415).", "The relaxed crystal is itself among the listed phases, one from Alexandria.", "No moments survive from a start with parallel spins."]}, "run_times": {"relaxation_and_ground_state": ["The learned potential PET-MAD, first guess at the structure, which DFT may not use (8 atoms): 10 s on 4 vCPUs (AMD EPYC).", "r²SCAN single point, 3 runs (8 atoms): from 7 s (243 k-points, light settings) to 12 s (243 k-points, spin-polarised, light settings) on 4 vCPUs (Intel Xeon), summing to 27 s.", "r²SCAN relaxation, 3 runs (8 atoms): from 7 s (243 k-points, 5 steps) to 36 s (512 k-points, 5 steps) on 4 vCPUs, summing to 55 s.", "r²SCAN single point with band energies (8 atoms, 243 k-points, bands at 127 k-points): 39 s on 4 vCPUs (AMD EPYC 7R43).", "Together these used 8.7 vCPU-minutes."]}}